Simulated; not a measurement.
{"formula": "YGaF6", "space_group": "C2/m", "property": "band gap", "method": {"name": "HSE06, without phonons or spin–orbit coupling, but for the values that name the coupling", "program": "dft"}, "notes": ["Coordinates of k are in the reciprocal axes of the conventional cell."], "caution": "The crystal's structure or ground state is in some doubt; see the notes after the results.", "values": {"band_gap_eV": 8.52, "gap_type": "indirect", "valence_top_at": "zone-boundary point k = (0, 0, 0.5)", "conduction_bottom_at": "Γ", "least_direct_gap_eV": 8.6, "least_direct_gap_at": "Γ", "band_gap_with_spin_orbit_eV": 8.52}, "structure": {"cell": {"a": 5.285, "b": 7.758, "c": 4.99, "beta": 101.28}, "sites": [["Y", "2a", 0, 0, 0], ["Ga", "2d", 0, 0.5, 0.5], ["F", "4i", 0.2274, 0, 0.6871], ["F", "8j", 0.1848, 0.3395, 0.7541]], "relaxed_in": "r²SCAN+rVV10", "starting_structure": "a calculated one from the Alexandria database"}, "ground_state": {"method": "r²SCAN+rVV10", "program": "dft", "energy_above_hull_meV_per_atom": 119, "band_gap_eV": 7.0, "magnetic_order": "none"}, "notes_on_the_results": {"notes": ["Spin–orbit coupling doesn't change the gap in r²SCAN on this structure, and so is taken not to change HSE06's.", "The remaining notes are on the crystal's structure and ground state.", "Another structure of this formula, one from Alexandria in space group Fm-3m, lies 41 meV per atom below the crystal."], "on_the_method": {"known_error": "In our tests on 19 halides to which it gave over 6 eV, HSE06 was 2 eV narrower than the measured gap on average."}}, "run_times": {"this_property": ["HSE06 single point with band energies (8 atoms, 63 k-points, bands at 5 k-points): 10 s on 16 vCPUs (AMD EPYC).", "r²SCAN single point, 2 runs (8 atoms): 8 s (96 k-points) and 12 s (392 k-points) on 4 vCPUs (Intel Xeon).", "r²SCAN single point with band energies, 2 runs (8 atoms, 96 k-points): 11 s (bands at 21 k-points) and 13 s (bands at 189 k-points) on 4 vCPUs (Intel Xeon).", "r²SCAN+SOC single point with band energies (8 atoms, 96 k-points, with a search for the band edges over many further k-points): 7 s on 16 vCPUs (Intel Xeon).", "Together these used 7.5 vCPU-minutes.", "Of these, the runs added for a study of the band edges with spin–orbit coupling (methods run: r²SCAN, r²SCAN+SOC) used 4.8 vCPU-minutes.", "A calculation may also rest on runs that weren't added for it."]}}